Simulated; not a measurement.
{"formula": "YCu3Mn4O12", "space_group": "Im-3", "property": "magnetic ground state among collinear orders", "method": {"name": "r²SCAN+U (U = 3 eV on Cu and 1.7 eV on Mn)", "program": "dft", "known_error": "On oxides and halides with a U in our tests, it told rightly whether a magnet has a net moment or is an antiferromagnet in 158 of 184, missed measured ordered moments by 0.3 μB on average, and gave an order to 10 of 11 that really have none. Its competing phases and elements may have used one too. Put on one zero, their energies agreed within 0.13 meV per atom in nine of ten, but about one magnetic run in fifty ended in another state."}, "notes": ["The moments are spins alone, and a site's is that within a sphere whose radius is about 0.4 of its atom's shortest bond.", "The polarisation is averaged over about 0.1 eV."], "caution": "Some of these results are doubtful; see the notes after them.", "structure": {"cell": {"a": 7.259}, "sites": [["Y", "2a", 0, 0, 0], ["Cu", "6b", 0, 0.5, 0.5], ["Mn", "8c", 0.25, 0.25, 0.25], ["O", "24g", 0, 0.1782, 0.2973]], "relaxed_in": "r²SCAN+U (U = 3 eV on Cu and 1.7 eV on Mn)", "starting_structure": "a calculated one from the Materials Project"}, "values": {"magnetic_order": "ferrimagnetic", "kind_of_order_is_decided_in_this_method": true, "net_moment_μB_per_formula_unit": 10.0, "magnetisation_T": 0.61, "site_moments_μB": {"Cu": -0.67, "Mn": 2.87, "O": -0.09}, "spin_polarisation_at_fermi_level_percent": 100, "whole_band_gap_of_the_insulating_spin_eV": 2.46, "list_of_orders": [{"order": "the ground state's order (spins opposed in all of the Cu–Mn pairs at 3.15 Å and none of the Mn–Mn pairs at 3.64 Å)", "energy_meV_per_magnetic_atom": -49}, {"order": "spins opposed in 2/3 of the Cu–Mn pairs at 3.15 Å and none of the Mn–Mn pairs at 3.64 Å", "energy_meV_per_magnetic_atom": -32}, {"order": "spins opposed in 1/3 of the Cu–Mn pairs at 3.15 Å and none of the Mn–Mn pairs at 3.64 Å", "energy_meV_per_magnetic_atom": -15.5}, {"order": "parallel spins", "energy_meV_per_magnetic_atom": 0}, {"order": "spins opposed in half of the Cu–Mn pairs at 3.15 Å and all of the Mn–Mn pairs at 3.64 Å", "energy_meV_per_magnetic_atom": 56}]}, "measured": ["Measured: saturation moment per atom 0.47 μB (distorted perovskite, NaMn7O12 type, 4.2 K, magnetisation isotherms).", "Measured: saturation moment per atom 0.47 μB."], "ground_state": {"method": "r²SCAN+U", "program": "dft", "energy_above_hull_meV_per_atom": 5}, "notes_on_the_results": {"notes": ["By their coarse meshes of k-points, the list's energies can be several meV off.", "The crystal's relaxation began in space group Immm with 20 atoms in the primitive cell, and ended within 0.03 Å of the higher symmetry of space group Im-3.", "Spins are opposed in all of the Cu–Mn pairs at 3.14 Å and in none of the Cu–Cu pairs at 3.63 Å. The pairs that O bridges at over 140° are Mn–O–Mn at 3.63 Å (142°), all parallel.", "This is the lowest state found from 15 collinear starts. The list's distances and energies, per Cu or Mn atom, are from rougher runs with fewer k-points, on the structure relaxed from parallel spins. With the two compared states relaxed and with the full k-points, this state lies 51 meV per Cu or Mn atom below parallel spins. The list leaves out further states, from −11.4 up.", "The electrons with a U may settle in several states, and this is the lowest that a search found in this cell.", "The ground state's Fermi level lies about 0.6 eV above a gap of about 0.4 eV, with 1 electron between them for every 20 atoms. It is a half-metal, with its gap in the minority spin.", "The crystal comes out as a metal with its U, which suits insulators: a U favours moments, and an order of charges or orbitals that would open a gap can be missed."]}}